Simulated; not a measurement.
{"property": "binding energies and charge levels of a defect pair", "host": "zinc-blende ZnSe", "formula": "ZnSe", "space_group": "F-43m", "defect": "Al on a site of Zn next to Al on a site of Zn", "symbol": "Al_Zn–Al_Zn", "method": "The defects' values and the gaps are calculated by DFT, and not measured. The main ones are the hybrid HSE06's, with r²SCAN's beside them where those were obtained. The program is the DFT code, a plane-wave PAW code, at 420 eV, with one mean-value k-point in each supercell. In every functional the cell is held at r²SCAN's lattice, and the host's sites and the distances between them are r²SCAN's. At each charge r²SCAN relaxed many starts in the small cell (sites, bonds made or broken, spins and random moves), and the best of those in the main cell. HSE06 then relaxed the best few at the charges that might be stable, with further starts where a carrier might settle on one atom. Charged cells have Kumagai and Oba's correction (Phys. Rev. B 89, 195205), by our own code, with the static permittivity. Band edges are the perfect crystal's in the same functional, a hybrid's from a coarse mesh plus r²SCAN's change to a fine one, and they aren't shifted to the measured gap. As a check of the size, r²SCAN's lowest structures were relaxed again in the large cell. There is no spin–orbit coupling, dispersion term or vibrational energy. Each run's spin is collinear and fixed. Open shells with no net spin were tried only on dangling bonds in a covalent crystal, or where some moments had turned over by themselves. Holes on separate anions were mostly tried only with parallel spins, so their net spin is undecided.", "known_error": "Against 60 measured levels of pairs, most of them in Si and none a deep one in an oxide, this method's HSE06 missed by 0.09 eV on average and by at most 0.42, so close levels or spins may be in the wrong order, and 14 of the 60 came out metastable or at or beyond a band's edge. Against 18 measured binding energies HSE06 missed by 0.21 eV on average and by at most 0.74, nearly always binding too strongly. Other functionals' values weren't checked against measurements. Levels in wide-gap oxides and nitrides are probably less sure, since they move with the share of exact exchange. The large cell moved about 95% of r²SCAN's levels and bindings by 0.09 eV or less, though it tends to move a layered host's further. Searching 61 defects again, with three times the random moves, found a lower state in HSE06 for 5 of them, by 0.2 to 0.5 eV, and at 7 of 183 stable charges.", "definitions": "The two parts are nearest neighbours of their kinds of site, and an interstitial lies beside its partner or on an atom beside it. A binding energy is the separate parts' energy less the pair's, so it's positive where they attract. At a fixed charge the parts share it in the cheapest way that their counted states allow, which may leave a hole (h⁺) or an electron (e⁻) to the crystal. At a given Fermi level each has its own stable charge, and electrons come and go at that level. A neutral defect is the lowest of its neutral state and its charged ones with their carriers given to the crystal, at the band's edge or self-trapped. Each charge has the lowest sites, shape and spin that were found for it, so a level may join states on unlike sites. Levels are thermodynamic. Stable charges, structures and unlabelled values are HSE06's. A level at or just beyond an edge is of a localised state, and may lie inside the real gap, above all where HSE06's is too narrow. Another functional's values are for the same charges, from its own valence band, and may lie outside its own gap. They're left out where no such state was obtained in it, or its lowest isn't counted. A state isn't counted if a carrier has over 30% of its weight spread on the far half of the atoms, so shallow, hydrogen-like levels are missing, and such a donor or acceptor shows as charged across the gap. Nor is one in which the host breaks down at an extreme charge, by joining its anions with more holes than the parts bring or by further atoms leaving their sites, though most that have a milder charge's shape do count, as do most pairs with v_O at +2. Such states weren't searched in full. A state's energy is its cell's less the perfect cell's, with its electrons exchanged at the valence band's top and no reservoir for its atoms. Its nearest atoms are in Å from its middle. An atom's moment is the spin in its share of the cell, which can be a neighbour's dangling bond's. A small v is a vacancy.", "notes_with_values_in_HSE06_unless_they_name_another_method": [], "band_gap_eV": {"HSE06": 2.42, "r2SCAN": 1.87}, "binding_energies": {"at_fixed_charge": [{"reaction": "Al_Zn(+1) + Al_Zn(+1) → Al_Zn–Al_Zn(+2)", "binding_eV": {"HSE06": -0.41, "r2SCAN": -0.4, "r2SCAN_in_the_large_cell": -0.4}}], "by_fermi_level_in_HSE06": [{"fermi_level": "the valence band's top", "reaction": "Al_Zn(+1) + Al_Zn(+1) → Al_Zn–Al_Zn(+2)", "binding_eV": {"HSE06": -0.41}}, {"fermi_level": "mid-gap", "reaction": "Al_Zn(+1) + Al_Zn(+1) → Al_Zn–Al_Zn(+2)", "binding_eV": {"HSE06": -0.41}}, {"fermi_level": "the conduction band's bottom", "reaction": "Al_Zn(+1) + Al_Zn(+1) → Al_Zn–Al_Zn(+2)", "binding_eV": {"HSE06": -0.41}}], "between_neutral_defects_in_HSE06": {"binding_eV": {"HSE06": -0.41}, "with_their_carriers_in_the_crystal": ["Al_Zn–Al_Zn(+2)", "Al_Zn(+1)"]}, "further_apart_in_r2SCAN": {"charge": 2, "about": "Some pairings beyond nearest neighbours, on the nearest pair's kinds of site, each relaxed once at its spin, with no search. A negative energy means that it's bound more strongly.", "pairings": [{"sites_apart_Å": 5.67, "energy_above_the_nearest_pair_eV": {"r2SCAN": -0.13}}]}}, "stable_charges_in_HSE06": [2], "charge_transition_levels": [], "levels_at_or_just_beyond_an_edge_in_HSE06": [{"transition": "(+2/0)", "above_valence_band_eV": {"HSE06": 2.44, "r2SCAN": 2.06, "r2SCAN_in_the_large_cell": 2.07}, "below_conduction_band_in_HSE06_eV": -0.03}], "parts_alone": {"Al_Zn": {"stable_charges_in_HSE06": [1], "charge_transition_levels": []}}, "states": [{"method": "HSE06", "charge": 2, "stable_for_fermi_levels_eV": [0.0, 2.42], "net_spin_μB": 0, "structure": "One Al lies on a 4-fold site of Zn, with 4 Se at 2.39 to 2.45 Å. One Al lies on a 4-fold site of Zn, with 4 Se at 2.39 to 2.45 Å. Those two atoms are 4.03 Å apart.", "energy_eV": {"HSE06": 5559.435}, "of_which_Kumagai_Oba_correction_eV": 0.468, "nearest_atoms": ["Al -1.42 0.00 1.43", "Al 1.42 0.00 -1.43", "Se -0.02 1.36 2.81", "Se 0.02 1.35 -2.82", "Se -2.81 1.35 0.02", "Se 2.81 1.35 -0.03", "Se 2.79 -1.42 -2.79", "Se -2.78 -1.42 2.79", "Se -0.01 -1.40 0.00"]}, {"method": "HSE06", "charge": 1, "stable_for_fermi_levels_eV": null, "net_spin_μB": 1, "structure": "One Al lies 0.41 Å from a 4-fold site of Zn, with 4 Se at 2.42 to 2.58 Å. One Al lies 0.39 Å from a 4-fold site of Zn, with 4 Se at 2.42 to 2.57 Å. Those two atoms are 3.27 Å apart. Its largest moments, in μB, are 0.24 on Al, 0.22 on Al and 0.10 on Se.", "energy_eV": {"HSE06": 5562.224}, "of_which_Kumagai_Oba_correction_eV": 0.115}, {"method": "HSE06", "charge": 0, "stable_for_fermi_levels_eV": null, "net_spin_μB": 0, "structure": "One Al lies 0.63 Å from a 4-fold site of Zn, with 4 Se at 2.44 to 2.76 Å and 1 Al at 2.54 Å. One Al lies between the sites, with 3 Se at 2.43 to 2.50 Å and 1 Al at 2.54 Å. A 4-fold site of Zn is empty, 3.50 Å from the Al and 1.11 Å from the Al. Those two atoms are 2.54 Å apart.", "energy_eV": {"HSE06": 5564.321}, "of_which_Kumagai_Oba_correction_eV": 0}], "search": {"charges_tried": [-2, -1, 0, 1, 2, 3, 4], "r2SCAN_relaxations_in_the_small_cell": 317, "r2SCAN_relaxations_in_the_main_cell": 30, "HSE06_relaxations": 6}, "host_crystal": {"lattice": "relaxed in r²SCAN", "primitive_cell_Å": ["2.8330 -2.8330 0.0000", "-2.8330 0.0000 -2.8330", "2.8330 2.8330 0.0000"], "atoms_Å": ["Zn 0.0000 0.0000 0.0000", "Se 1.4165 -1.4165 -1.4165"], "static_permittivity_in_r2SCAN_xx_yy_zz": [9.5, 9.5, 9.5], "supercells": {"small": {"atoms": 64, "nearest_image_Å": 11.3}, "main": {"atoms": 216, "nearest_image_Å": 17.0, "matrix": [[-3, 0, 3], [-3, 0, -3], [-3, -6, -3]], "k_point": [0.23, -0.23, -0.25]}, "large": {"atoms": 440, "nearest_image_Å": 23.7}}}, "run_times": ["search of many r²SCAN relaxations, four at a time, in the small cell, 9 runs (64 atoms): 666 to 2,530 s each on 16 vCPUs (AMD EPYC).", "r²SCAN relaxation, in the main cell: 73 s on 32 vCPUs (AMD EPYC).", "r²SCAN relaxation, in the main cell, 31 runs: 6 to 19 s each on one H100.", "HSE06 band edges, in the primitive cell (2 atoms): 11 s on 32 vCPUs (AMD EPYC).", "r²SCAN band edges, in the primitive cell, 2 runs (2 atoms): 5 to 31 s each on 32 vCPUs (AMD EPYC).", "HSE06 relaxation, in the main cell, 7 runs: 16 to 52 s each on one H100.", "r²SCAN relaxation, in the large cell, 3 runs: 13 to 19 s each on one H100."]}